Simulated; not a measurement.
{"film": "amorphous Ga–Zn oxide (Ga:Zn = 2:1)", "atoms_in_a_cell": {"Ga": 48, "Zn": 24, "O": 96}, "method": "Plane-wave PAW calculations in our DFT code, on periodic amorphous cells of about 72 metal atoms, which a learned potential quenched and r²SCAN relaxed. The other methods are single points there, and the nuclei are at rest. DD-PBE0 has 1/ε∞ of exact exchange, and HISS is a double range-separated hybrid. DD-RSH-CAM has Thomas and Fermi's range here, counting the d shells, which isn't fitted to ε(q) as the published method's is. In the gaps that share is 0.313 and that range 1.29 Å⁻¹, while for ε∞ DD-PBE0's share is 1.11 over r²SCAN's ε∞ of the cell. The structures are from the one k-point (¼, ¼, ¼), and the levels and masses from a 2×2×2 mesh that includes Γ. Permittivities are by perturbation theory, with the field on a shifted 2×2×2 mesh. The middle of the smooth cutoff is at 540 eV, or 510 in the hybrids and 570 in TASK, and the ageing's trials were at 330.", "film's_making": "The film is modelled by 8 cubic, periodic and stoichiometric cells of 168 atoms, with no surface and no hydrogen of their own. A learned potential cooled each from a melt, at 10 K/ps from 1,900 to 700 K, at no pressure. r²SCAN relaxed the cells to zero pressure, though a cube keeps a shear stress of about 1 GPa, and aged them: it put a vacancy (neutral, and +2) or a proton at each O, or a hydride beside each metal atom, relaxed, undid that and relaxed again, and kept any form that was over 0.04 eV lower with no O–O or metal–metal bond. A wider search can still find lower ones. A sputtered or ALD film isn't made so, and its structure may differ.", "definitions": "The gap is from the highest filled level to the lowest empty one. The former is a localised tail state, so it isn't a Tauc gap. An edge's zero is the electrostatic potential within 0.5 Å of the O nuclei, less the free atom's, as a mean. It depends on the PAW datasets, so only changes between films in one method mean anything. Those aren't band offsets, since the zero moves with O's neighbours, as a core level does. The mass is the mean of three at the conduction band's minimum, with no carriers. The ions' part is harmonic and at fixed strain, and one soft mode can raise it greatly, so a film's is its cells' median. A metal atom is bonded to each O within 2.65 Å for In, 2.4 for Ga and 2.5 for Zn. The number of atoms that a state is spread over is the inverse of the sum of their shares' squares. Bragg strength is the mean of the three largest |⟨exp(ik·r)⟩|², and crystal-like atoms are counted by Steinhardt's q₆, each for the more ordered of the cations and the anions. A cell that passed 0.35 or 25% was dropped.", "known_errors": "In one cell of InGaZnO₄, Γ alone gave gaps within 0.05 eV (1.1%) of this mesh's in r²SCAN, TASK, HSE06, PBE0, DD-RSH-CAM and G₀W₀, and finer meshes raised r²SCAN's ε∞ by 0.4%. G₀W₀'s gap there, at Γ, was 21% wider from HSE06 than from r²SCAN. Before any ageing, eight cells of InGaZnO₄ that were three times as large had mean gaps at Γ 11 ± 4% narrower in r²SCAN and 7 ± 2% in HSE06 than eight of this size (with standard errors). So the gap isn't converged in size, probably since a larger cell holds a deeper tail state. In r²SCAN those cells were 1.3 ± 0.8% denser, and their mean bonds 0.1 to 0.2% longer. For ten cells drawn at random across the films, r²SCAN in VASP (at 600 eV, with its own PAW datasets) gave gaps at Γ 1.2 to 2.7% narrower than our DFT code's, and pressures of 0.8 to 1.1 GPa, which our DFT code's stiffnesses turn into 0.8 to 1.2% more volume. With harder datasets, at 750 eV and Γ alone, one of them had −0.6 GPa.", "lab_check": "Against measured films, r²SCAN's densities of InGaZnO₄, In₂O₃ and Ga₂O₃ were 2.3% off and the peaks of six bond lengths 0.9% (root mean squares), within our bars of 5 and 2%. Ten measured gaps, of eight compositions from In:Ga:Zn 1:0:1 to Ga₂O₃, were compared with the nearest of ours. On average HSE06's were 21% too narrow, which misses our bar of 15%, r²SCAN's 56%, TASK's 25% and those of G₀W₀ on r²SCAN 6%, while HISS's were 8% too wide, DD-PBE0's 9% and DD-RSH-CAM's 34%. A measured gap is an extrapolated onset, which leaves out the tail states that set these. HSE06's changes with composition were off by 18% of the measured changes (0.14 eV), within our bar of 50%. With no bar set, for InGaZnO₄ and Ga₂O₃ the root of DD-PBE0's ε∞ was 3 to 5% under the refractive index at 620 to 980 nm, and that ε∞ with the ions' part was 1 and 10% over the static permittivity. The masses and edges weren't checked.", "cell": 1, "structure_in_r²SCAN": {"cube's_side_Å": 12.835, "positions_Å": ["Ga 4.511 1.092 9.953", "Ga 4.084 6.835 1.509", "Ga 3.954 10.519 6.267", "Ga 12.082 11.068 9.367", "Ga 11.844 1.431 9.061", "Ga 2.150 10.361 3.681", "Ga 8.729 8.945 4.967", "Ga 4.080 4.941 3.991", "Ga 12.660 2.976 2.932", "Ga 1.224 9.567 11.217", "Ga 6.970 11.357 5.593", "Ga 2.311 11.607 8.675", "Ga 8.831 11.435 12.694", "Ga 7.895 3.303 12.105", "Ga 5.426 1.383 5.346", "Ga 6.782 6.197 5.073", "Ga 7.490 4.633 7.882", "Ga 8.816 11.156 9.485", "Ga 3.252 9.957 0.870", "Ga 8.219 2.026 5.848", "Ga 0.313 3.601 11.210", "Ga 4.976 2.190 0.046", "Ga 0.075 8.210 2.284", "Ga 10.133 6.908 2.606", "Ga 7.567 1.155 1.517", "Ga 7.852 1.565 9.039", "Ga 6.867 9.431 11.185", "Ga 4.848 6.118 8.978", "Ga 1.369 3.833 5.348", "Ga 0.569 0.312 3.694", "Ga 12.202 6.382 12.774", "Ga 1.884 1.456 0.755", "Ga 2.826 4.287 12.153", "Ga 1.948 5.796 7.320", "Ga 5.661 5.290 12.026", "Ga 12.000 6.981 7.281", "Ga 10.176 12.024 4.732", "Ga 11.319 7.953 10.294", "Ga 2.873 0.687 6.331", "Ga 0.265 11.180 1.135", "Ga 9.150 8.012 0.068", "Ga 6.870 6.607 2.081", "Ga 5.662 9.011 3.965", "Ga 12.120 5.664 4.303", "Ga 12.358 0.249 12.006", "Ga 1.445 6.522 10.008", "Ga 10.240 10.019 2.279", "Ga 10.910 3.193 0.278", "Zn 5.675 12.115 12.736", "Zn 5.768 12.447 7.865", "Zn 9.034 7.278 7.838", "Zn 11.224 1.889 5.572", "Zn 10.626 0.388 1.982", "Zn 9.691 0.941 11.135", "Zn 9.602 3.419 3.081", "Zn 9.649 4.979 5.532", "Zn 2.058 7.293 4.552", "Zn 4.729 2.989 7.984", "Zn 1.843 2.504 8.551", "Zn 6.777 3.493 3.372", "Zn 4.020 8.032 11.318", "Zn 4.412 7.480 6.425", "Zn 8.178 6.536 10.723", "Zn 1.604 5.545 1.986", "Zn 0.145 12.321 6.559", "Zn 1.479 9.308 6.910", "Zn 3.736 2.331 3.058", "Zn 5.035 12.035 2.953", "Zn 6.034 9.268 8.482", "Zn 3.989 10.909 10.720", "Zn 9.983 12.825 7.613", "Zn 11.044 9.704 6.746", "O 1.063 11.638 2.778", "O 0.987 5.675 5.148", "O 5.648 5.955 0.877", "O 4.340 9.009 5.219", "O 7.133 11.001 12.104", "O 3.650 10.563 2.582", "O 8.105 2.851 7.667", "O 12.313 12.739 10.184", "O 4.064 2.128 6.388", "O 3.154 6.333 3.114", "O 8.151 2.169 2.908", "O 5.551 7.483 7.953", "O 12.605 6.886 11.044", "O 6.712 2.531 0.512", "O 1.566 2.880 12.446", "O 5.703 4.597 8.323", "O 1.342 0.564 5.311", "O 9.231 3.703 0.403", "O 3.075 10.077 7.845", "O 4.925 6.406 10.799", "O 3.738 8.255 0.407", "O 8.081 2.000 10.838", "O 5.950 1.443 8.761", "O 12.031 9.780 1.911", "O 9.600 11.796 11.052", "O 11.492 11.279 5.743", "O 7.412 7.912 12.010", "O 9.644 3.088 5.149", "O 0.517 11.051 8.039", "O 6.155 10.786 4.020", "O 11.395 1.850 11.904", "O 9.367 9.834 0.642", "O 7.991 12.545 8.565", "O 9.511 0.596 5.828", "O 1.557 8.666 3.294", "O 4.261 12.333 6.325", "O 2.984 5.437 0.684", "O 0.497 6.273 8.377", "O 3.612 1.764 1.190", "O 2.159 10.624 5.450", "O 0.696 7.028 1.026", "O 6.650 2.797 5.221", "O 1.631 4.889 10.886", "O 10.227 5.253 3.537", "O 8.521 7.027 1.553", "O 5.188 9.361 10.387", "O 12.610 8.559 6.617", "O 6.200 12.804 1.602", "O 9.804 7.589 11.209", "O 9.576 8.409 6.458", "O 7.774 9.654 9.531", "O 7.267 5.445 3.470", "O 12.274 9.618 10.533", "O 4.992 3.837 2.873", "O 11.588 0.588 3.890", "O 2.733 3.644 4.169", "O 4.197 12.216 9.289", "O 11.578 12.113 0.554", "O 11.882 1.009 7.268", "O 4.988 5.868 5.328", "O 4.131 11.049 12.598", "O 5.999 10.587 7.040", "O 4.572 3.755 11.944", "O 11.846 7.282 3.457", "O 5.536 7.826 2.586", "O 3.501 2.531 9.488", "O 4.486 0.795 3.897", "O 7.969 5.547 6.307", "O 12.025 4.504 12.415", "O 1.138 12.829 0.018", "O 8.991 0.317 0.625", "O 6.836 0.327 5.986", "O 7.084 8.064 4.872", "O 10.834 7.231 0.843", "O 2.493 7.350 6.433", "O 1.968 0.520 7.954", "O 0.159 2.741 9.607", "O 9.597 8.665 3.365", "O 2.175 8.098 10.664", "O 1.076 1.690 2.460", "O 11.297 5.790 6.056", "O 11.122 2.482 1.996", "O 10.437 10.990 8.464", "O 5.031 0.834 11.668", "O 8.271 5.954 8.914", "O 1.408 9.981 0.238", "O 0.041 4.748 2.674", "O 10.024 1.312 9.189", "O 3.027 6.004 8.827", "O 7.315 4.884 11.423", "O 1.840 3.919 7.113", "O 8.687 10.777 5.323", "O 12.602 3.095 4.790", "O 2.027 11.003 10.420", "O 10.839 7.577 8.601", "O 9.839 11.663 2.950"], "greatest_shear_stress_from_being_held_cubic_GPa": 2.1}, "network_in_r²SCAN": {"percent_of_atoms_by_their_number_of_bonds": {"Ga": {"4": 75, "5": 25}, "Zn": {"3": 4, "4": 75, "5": 17, "6": 4}, "O": {"2": 1, "3": 80, "4": 19}}, "bonds'_quartiles_Å": {"Ga–O": [1.835, 1.862, 1.901], "Zn–O": [1.935, 1.991, 2.057]}, "percent_of_linked_polyhedra_that_share": {"a corner": 90, "an edge": 10, "a face": 0}, "radius_of_a_cell's_widest_void_to_the_nuclei_Å": 3.0, "Bragg_strength": 0.2, "percent_of_crystal-like_atoms": 4, "mean_Bader_charges_e": {"Ga": 1.96, "Zn": 1.33, "O": -1.31}}, "edge_states_in_HSE06": {"highest_filled": {"atoms_that_it_is_spread_over": 10, "percent_on": {"Ga": 3, "Zn": 11, "O": 86}}, "lowest_empty": {"atoms_that_it_is_spread_over": 156, "percent_on": {"Ga": 32, "Zn": 16, "O": 52}}}, "warnings_on_these_values": ["permittivities: soft_polar_mode"], "values": {"gap, in eV": {"r²SCAN": 2.09, "TASK": 3.22, "HSE06": 3.31, "HISS": 4.27, "DD-PBE0": 4.66, "DD-RSH-CAM": 5.47, "G₀W₀ on r²SCAN": 4.04}, "valence edge against a reference at the O atoms, in eV": {"r²SCAN": -10.16, "TASK": -10.65, "HSE06": -11.02, "HISS": -12.05, "DD-PBE0": -11.91, "DD-RSH-CAM": -12.72}, "conduction edge against a reference at the O atoms, in eV": {"r²SCAN": -8.07, "TASK": -7.42, "HSE06": -7.72, "HISS": -7.78, "DD-PBE0": -7.25, "DD-RSH-CAM": -7.25}, "electron's effective mass, in m₀": {"r²SCAN": 0.284, "TASK": 0.339, "HSE06": 0.305}, "optical permittivity ε∞": {"r²SCAN": 3.54, "DD-PBE0": 3.18}, "ions' part of the static permittivity": {"r²SCAN": 6.7}, "density, in g/cm³": {"r²SCAN": 5.07}, "mean Ga–O bond, in Å": {"r²SCAN": 1.881}, "mean Zn–O bond, in Å": {"r²SCAN": 2.011}, "mean number of bonds of Ga": {"r²SCAN": 4.25}, "mean number of bonds of Zn": {"r²SCAN": 4.21}, "mean number of bonds of O": {"r²SCAN": 3.18}}, "ageing_in_r²SCAN": {"trials": 481, "of_which_lowered_the_cell": 5, "lower_forms_taken": 4, "each_cell's_fall_in_energy_eV": [0.54], "like_trials_afterwards_at_random_sites": 24, "falls_of_over_0.04_eV_in_those": []}, "note_on_the_runs": "A run of the ageing, or of its test, holds dozens to hundreds of relaxations, of which only the longest gives the steps and atoms below. A figure in a warning there is one run's.", "run_times": ["anneals by molecular dynamics, and relaxations with a learned potential, and not DFT, 7 runs (168 atoms): 103 to 1,200 s each on one shared H100.", "r²SCAN relaxation of the atoms and the volume, in our DFT code (168 atoms): 44 s on 16 vCPUs (AMD EPYC).", "r²SCAN relaxations that age the cell, in our DFT code, 2 runs (167 atoms): 298 to 1,214 s each on one H200.", "r²SCAN relaxation of the atoms and the volume, in our DFT code (168 atoms): 8 s on one H200.", "permittivities by perturbation theory, in r²SCAN and then DD-PBE0, in our DFT code (168 atoms): 154 s on one H200.", "single points in r²SCAN, TASK, HSE06, HISS, DD-PBE0, DD-RSH-CAM, with the search for lower states, in our DFT code (168 atoms): 236 s on one H200.", "G₀W₀ on r²SCAN, in our DFT code (168 atoms): 40 s on one H200.", "effective masses by perturbation theory, in r²SCAN, TASK and HSE06, in our DFT code (168 atoms): 21 s on one H200.", "r²SCAN relaxations that test the cell's ageing, in our DFT code (167 atoms): 78 s on one H200."]}